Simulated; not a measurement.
{"formula": "Y2WRu5B2", "space_group": "P4/mbm", "property": "Mössbauer parameters", "of": {"nucleus": "99Ru"}, "method": {"name": "r²SCAN", "program": "dft", "known_error": "In our tests its isomer shifts missed 11 measured ones by 0.06 mm/s on average, of a range of 1.9."}, "notes": ["The parameters are for atoms at rest. Velocities are for the γ ray of 89.4 keV. The coupling is eQVzz, for the excited level's tabulated quadrupole moment Q of +231 mb (Stone, IAEA, INDC(NDS)-0833, 2021). A site's number counts its element's sites in the structure's order.", "The isomer shift is against Ru metal, from the density at the nucleus by a straight line that is fitted to the measured shifts of 11 sites. Four of those are complex ions, which we calculated in salts of our own choice. We haven't compared this nucleus's calculated couplings with measured ones.", "Spin–orbit coupling is left out, which can move the gradients at and beside W. In our tests it moved some heavy elements' by next to nothing, and Bi's in Bi₂Se₃ by over half."], "values": {"sites": {"Ru1": {"isomer_shift_mm_per_s": -0.17, "quadrupole_coupling_mm_per_s": -0.64, "Vzz_1e21_V_per_m2": -8.26, "asymmetry": 0.7, "Vzz_axis": "at right angles to c"}, "Ru2": {"isomer_shift_mm_per_s": -0.16, "quadrupole_coupling_mm_per_s": -0.26, "Vzz_1e21_V_per_m2": -3.32, "asymmetry": 0.01, "Vzz_axis": "at right angles to c"}}, "mean_isomer_shift_mm_per_s": -0.16}, "structure": {"cell": {"a": 9.588, "c": 3.089}, "sites": [["Y", "4g", 0.1753, 0.6753, 0], ["W", "2a", 0, 0, 0], ["Ru", "2c", 0, 0.5, 0.5], ["Ru", "8j", 0.0695, 0.2154, 0.5], ["B", "4g", 0.3801, 0.8801, 0]], "relaxed_in": "r²SCAN", "starting_structure": "a calculated one from the Alexandria database"}, "ground_state": {"method": "r²SCAN", "program": "dft", "energy_above_hull_meV_per_atom": 0, "magnetic_order": "none"}, "notes_on_the_results": {"notes": ["At Ru2, a coarser mesh of k-points changes the quadrupole coupling by 0.03 mm/s.", "By Löwdin's projections, Ru1's d orbitals hold 7.31 electrons, and dxy + dx²−y² − (dxz + dyz)/2 − dz² is +0.25, with z along the axis of Vzz; Ru2's d orbitals hold 7.31 electrons, and dxy + dx²−y² − (dxz + dyz)/2 − dz² is +0.22, with z along the axis of Vzz. These counts move charge from anions to cations, so they compare only between sites with like neighbours, and to about 0.03 electron. A positive imbalance makes Vzz more positive, but uneven p orbitals, which aren't counted, often outweigh it."]}, "run_times": {"this_property": ["r²SCAN single point with electric field gradients, 2 runs (20 atoms): 18 s (324 k-points) and 26 s (650 k-points) on 16 vCPUs (Intel Xeon).", "r²SCAN single point (20 atoms, 324 k-points): 18 s on 16 vCPUs (AMD EPYC).", "Together these used 17 vCPU-minutes."]}}